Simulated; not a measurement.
{"formula": "C30H18F4", "space_group": "P-1", "property": "band gap", "method": {"name": "HSE06, without phonons or spin–orbit coupling, but for the values that name the coupling", "program": "dft", "known_error": ""}, "notes": ["Coordinates of k are in the reciprocal axes of the conventional cell."], "values": {"band_gap_eV": 2.04, "gap_type": "indirect", "valence_top_at": "zone-boundary point k = (0, 0, 0.5)", "conduction_bottom_at": "zone-boundary point k = (0.5, 0, 0)", "least_direct_gap_eV": 2.22, "least_direct_gap_at": "zone-boundary point k = (0, 0, 0.5)", "band_gap_with_spin_orbit_eV": 2.04}, "structure": {"cell": {"a": 3.8, "b": 9.592, "c": 13.741, "alpha": 79.03, "beta": 87.42, "gamma": 86.07}, "sites": [["C", "2i", -0.0007, 0.1502, 0.4837], ["C", "2i", 0.0126, 0.301, 0.4652], ["C", "2i", 0.1475, 0.9236, 0.4263], ["C", "2i", 0.1515, 0.0739, 0.4098], ["C", "2i", 0.1624, 0.3732, 0.3797], ["C", "2i", 0.2292, 0.8749, 0.2553], ["C", "2i", 0.2898, 0.861, 0.0801], ["C", "2i", 0.294, 0.8422, 0.3526], ["C", "2i", 0.3169, 0.3923, 0.8828], ["C", "2i", 0.3201, 0.1533, 0.3245], ["C", "2i", 0.3231, 0.2981, 0.309], ["C", "2i", 0.3687, 0.7996, 0.1781], ["C", "2i", 0.3921, 0.3351, 0.9807], ["C", "2i", 0.4081, 0.7926, 0.0041], ["C", "2i", 0.4294, 0.3302, 0.8035], ["H", "2i", 0.0523, 0.9669, 0.229], ["H", "2i", 0.0995, 0.6402, 0.4798], ["H", "2i", 0.133, 0.9606, 0.0649], ["H", "2i", 0.1653, 0.4883, 0.367], ["H", "2i", 0.2973, 0.3865, 0.0411], ["H", "2i", 0.3575, 0.3823, 0.7295], ["H", "2i", 0.4565, 0.0973, 0.2714], ["H", "2i", 0.4581, 0.3543, 0.2438], ["H", "2i", 0.4627, 0.748, 0.3804], ["F", "2i", 0.122, 0.5171, 0.8649], ["F", "2i", 0.3232, 0.8518, 0.9102]], "relaxed_in": "r²SCAN+rVV10", "starting_structure": "a measured one from the Crystallography Open Database"}, "ground_state": {"method": "r²SCAN+rVV10", "program": "dft", "energy_above_hull_meV_per_atom": 221, "band_gap_eV": 1.55, "magnetic_order": "none"}, "notes_on_the_results": {"notes": ["Spin–orbit coupling doesn't change the gap in r²SCAN on this structure, and so is taken not to change HSE06's.", "The remaining notes are on the crystal's structure and ground state.", "Its volume ends 7% smaller than in the measured structure from which it began. The calculation leaves out thermal and zero-point expansion."]}, "run_times": {"this_property": ["HSE06 single point with band energies (52 atoms, 24 k-points, bands at 6 k-points): 30 s on 32 vCPUs (Intel Xeon).", "r²SCAN single point, 2 runs (52 atoms): 8 s (20 k-points) and 22 s (96 k-points) on 16 vCPUs (AMD EPYC).", "r²SCAN single point with band energies, 2 runs (52 atoms, 20 k-points): 12 s (bands at 59 k-points) and 20 s (bands at 112 k-points) on 16 vCPUs (AMD EPYC).", "r²SCAN+SOC single point with band energies (52 atoms, 20 k-points, with a search for the band edges over many further k-points): 23 s on 16 vCPUs (AMD EPYC).", "Together these used 39 vCPU-minutes.", "Of these, the runs added for a study of the band edges with spin–orbit coupling (methods run: r²SCAN, r²SCAN+SOC) used 23 vCPU-minutes.", "A calculation may also rest on runs that weren't added for it."]}}